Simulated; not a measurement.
{"property": "hyperfine couplings of a paramagnetic defect, as ESR and ENDOR would see them", "host": "monoclinic ZrO₂", "formula": "ZrO2", "defect": "F on a site of O next to Ga on a site of Zr", "symbol": "F_O–Ga_Zr", "charge": -1, "spin_S": "1/2", "lies_on": "site 2 of O's 2 kinds (3 Zr at a mean 2.09 Å in the crystal)", "method": "Every coupling is calculated by DFT, and not measured, in the plane-wave PAW program VASP 6.6.1 (a patched build), with the tensors as in Szász, Hornos, Marsman and Gali (Phys. Rev. B 88, 075202). Each is under its method's name: the screened hybrid HSE06; DD-PBE0, an unscreened hybrid with a share of 1/ε∞ = 0.206 of exact exchange (with ε∞ from r²SCAN in our DFT code); the meta-GGA r²SCAN; or the GGA PBEsol. With less exact exchange a trapped carrier tends to spread further. The cell has 144 sites, on r²SCAN's lattice from our DFT code, with the Γ point alone, a cutoff of 405 eV and the PAW files F, Ga_d_GW, O and Zr_sv_GW. The starting structure and the spin came from an earlier search over sites, shapes and spins, in r²SCAN and HSE06 in our DFT code. HSE06 relaxed it at that spin, aiming at forces under 0.05 eV/Å. Each method was then made self-consistent at that one structure and spin, from HSE06's orbitals. The contact term includes VASP's perturbative term for the core's polarisation at F and O, which VASP finds with a GGA's potential in every method. It leaves out the frozen core's polarisation at Ga and Zr. The calculation is scalar-relativistic, with no spin–orbit coupling, and so has no g shift and no orbital term. It has no vibrations either. Nuclear spins, moments and abundances are from EasySpin's table, after Stone (IAEA INDC(NDS)-0658 and 0650).", "lab_check": "For nuclei other than transition-metal guests' own, the method passed its check against 73 measured couplings of 45 centres: HSE06's median error in a coupling's size was 7%, with 65 within 30%. DD-PBE0's was 7%, r²SCAN's 10% and PBEsol's 19%. HSE06's median error in 16 measured quadrupole couplings' sizes was 8%, and 58 of 71 centres had the point group of their source's model. Signs weren't checked, and many of the measured values were read from abstracts or from others' tables. Another 8 measured centres have no finished calculation.", "known_error": "In tests in HSE06 on a few centres, the largest coupling of the atom with the most spin changed by up to 7% in a cell twice as large (5 centres, in SiC, AlN, Si₃N₄ and HfO₂), by up to 3% with a higher cutoff and finer grids (9 centres), and by under 1% when relaxed further (10). In the first two of those tests, weaker couplings changed by up to 11% and 6%. All of those were at the Γ point. For five more centres in smaller cells of InGaZnO₄, In₂O₃ and ZnO, three of them at a mean-value point, the higher cutoff and finer grids changed none by over 4%. In narrower gaps the spin reaches further, and the errors are larger: for Se⁺ in Si, in PBEsol, 512 sites on a mesh changed the nearest Si's coupling by about 20%, and a weaker one by over a factor of two. Each PAW file was tested on a few small radicals or free ions, against all-electron X2C in PySCF in the same functional, with the coupling's operator by our own code. Each isotope below has VASP's error in a for the worst test with s-like spin, and for the worst with pure p or d spin, whose a comes from polarisation alone, where there was such a test. Those errors are percentages of the all-electron HSE06 value, and a positive one lies on the side away from zero. With p or d spin, much of r²SCAN's and PBEsol's difference from HSE06 in a is this error in the core's treatment, so b and the atoms' spins compare the functionals more fairly. The field gradients weren't tested in that way. Quadrupole couplings of B, Zn, Ga, Ge and In may be somewhat off. Searching 61 defects again, with three times the random moves, found a lower state at 7 of their 183 stable charges (4%).", "definitions": "Couplings are for H = S·A·I, with the state's whole spin S, and include the sign of the isotope's magnetic moment. The isotropic part a is the contact term. The axial part b is half of the dipolar principal value of largest size, so an axial tensor has a + 2b along its axis and a − b across it. At g = 2, 28.0 MHz splits a line by 1 mT. Vzz is the electric field gradient's principal value of largest size, and η is |Vxx − Vyy|/|Vzz|. In the methods other than HSE06, b and Vzz are from the principal values whose axes lie nearest to HSE06's. An atom's spin is the net spin, in electrons, of all the space that is nearer to it than to any other atom, so a vacancy's is shared among its neighbours. The parts by angular momentum are those within its PAW sphere, which misses much of a diffuse orbital and can take in some of a neighbour's. Places are in Å from the defect's middle. They and the axes are in the Cartesian frame of the primitive cell below. A small v is a vacancy.", "notes": ["In the search this charge was never the lowest, at any Fermi level in the gap, so it would be seen only out of equilibrium, as after light or irradiation.", "A small a of Zr is rough, and wasn't used in finding the point group. The couplings were calculated with VASP's fine grid doubled. "], "structure_in_HSE06": {"in_words": "One F lies on a 3-fold site of O, with 2 Zr at 2.09 to 2.21 Å, 1 Ga at 2.43 Å and 2 O at 2.49 to 2.70 Å. One Ga lies 0.38 Å from a 7-fold site of Zr, with 5 O at 1.92 to 2.48 Å and 1 F at 2.43 Å. Those two atoms are 2.43 Å apart.", "atoms_as_element_x_y_z_spin": ["F -0.60 -0.94 0.49 0.05", "Ga 0.60 0.94 -0.49 0.49", "O -1.11 1.81 -0.61 0.05", "O 1.79 2.25 -1.51 0.04", "O -0.11 -0.02 -2.18 0.04", "Zr -2.35 -2.04 0.17 0.01", "Zr 0.27 -1.55 2.43 0.00", "O 1.40 2.21 1.22 0.06", "O 2.38 -0.56 -1.36 0.04", "O -1.50 -2.66 2.05 0.00", "O 1.85 -0.55 1.54 0.04", "O -1.08 -3.46 -0.56 0.00", "O -0.97 -0.05 3.09 0.00", "O -2.93 -0.51 -1.22 0.00", "O -3.36 -0.43 1.40 0.00", "O 1.31 -3.11 1.15 0.00"]}, "spin_on_all_atoms_by_element": {"HSE06": {"F": 0.05, "Ga": 0.49, "O": 0.34, "Zr": 0.12}, "DD-PBE0": {"F": 0.05, "Ga": 0.48, "O": 0.34, "Zr": 0.13}, "r²SCAN": {"F": 0.04, "Ga": 0.47, "O": 0.33, "Zr": 0.15}, "PBEsol": {"F": 0.04, "Ga": 0.41, "O": 0.36, "Zr": 0.19}}, "isotopes": {"⁶⁹Ga": {"I": "3/2", "γ/2π_MHz/T": 10.248, "Q_barn": 0.171, "natural_abundance_percent": 60.108, "tests_on_radicals": {"with s-like spin": {"all_electron_a_in_HSE06_MHz": 1783, "VASP's_error_percent": {"HSE06": -1, "r²SCAN": -3, "PBEsol": 0}}, "with pure p spin": {"all_electron_a_in_HSE06_MHz": -310, "VASP's_error_percent": {"HSE06": 22, "r²SCAN": 31, "PBEsol": 5}}, "VASP's_error_in_b_in_HSE06_percent": -2}}, "¹⁹F": {"I": "1/2", "γ/2π_MHz/T": 40.078, "natural_abundance_percent": 100.0, "tests_on_radicals": {"with s-like spin": {"all_electron_a_in_HSE06_MHz": 999, "VASP's_error_percent": {"HSE06": -1, "r²SCAN": 7, "PBEsol": 0}}, "with pure p spin": {"all_electron_a_in_HSE06_MHz": 153, "VASP's_error_percent": {"HSE06": 32, "r²SCAN": 205, "PBEsol": 59}}, "VASP's_error_in_b_in_HSE06_percent": 1}}, "¹⁷O": {"I": "5/2", "γ/2π_MHz/T": -5.774, "Q_barn": -0.0256, "natural_abundance_percent": 0.038, "tests_on_radicals": {"with s-like spin": {"all_electron_a_in_HSE06_MHz": -275, "VASP's_error_percent": {"HSE06": 3, "r²SCAN": 15, "PBEsol": 6}}, "with pure p spin": {"all_electron_a_in_HSE06_MHz": -58.8, "VASP's_error_percent": {"HSE06": 5, "r²SCAN": 69, "PBEsol": 19}}, "VASP's_error_in_b_in_HSE06_percent": 2}}, "⁹¹Zr": {"I": "5/2", "γ/2π_MHz/T": -3.975, "Q_barn": -0.176, "natural_abundance_percent": 11.22, "tests_on_radicals": {"with pure d spin": {"all_electron_a_in_HSE06_MHz": 241, "VASP's_error_percent": {"HSE06": 16, "r²SCAN": 58}}, "with s-like spin": {"all_electron_a_in_HSE06_MHz": -255, "VASP's_error_percent": {"HSE06": -12, "r²SCAN": -9, "PBEsol": -10}}, "VASP's_error_in_b_in_HSE06_percent": 0}}}, "about_the_shells": "No symmetry was imposed on the runs. The approximate point group has those of the crystal's operations that keep the nearby atoms within 0.07 Å (0.2 Å in a flexible network, if its bonds match), and the main spins and their couplings within 15%, in HSE06 or on a mesh if one was run. Spins and tensors are averaged over it, since the supercell and its k-point often have less symmetry than the defect. Where they split like nuclei by more than that, the group found is too low. A shell is the nuclei of one element that lie about as far from the defect's middle and whose principal values match within about 5% of the largest, by symmetry or by chance. Its values are their mean, and its place, neighbours and axis are those of one of them. Only the defect's own atoms, those with the most spin and the most strongly coupled are given, and none that lies nearly as close to the defect's image in the next cell. The values are for one frozen structure, whose spin can be gathered on fewer atoms than ESR finds. A real centre that hops or tunnels between like distortions shows their average, and one on another of the host's sites may differ.", "approximate_point_group": "C1", "shells": [{"nucleus": "⁶⁹Ga", "count": 1, "role": "the defect's own and the one with the most spin in HSE06", "place_Å": "0.60 0.94 -0.49", "neighbours": "3 O at 1.92 to 2.07 Å", "spin_on_each_atom": {"HSE06": 0.493, "DD-PBE0": 0.482, "r²SCAN": 0.474, "PBEsol": 0.412}, "spin_in_its_sphere_in_HSE06": {"s": 0.375, "p": 0.079, "d": -0.001}, "isotropic_a_MHz": {"HSE06": 7616, "DD-PBE0": 7520, "r²SCAN": 7312, "PBEsol": 6497}, "axial_b_MHz": {"HSE06": 41.8, "DD-PBE0": 40.5, "r²SCAN": 41.7, "PBEsol": 32.4}, "principal_values_in_HSE06_MHz": [7700, 7575, 7574], "axis_of_b_in_HSE06": "0.44 -0.61 0.66", "quadrupole_coupling_eQVzz/h_MHz": {"HSE06": -22.8, "DD-PBE0": -22.3, "r²SCAN": -22.7, "PBEsol": -19.7}, "η_in_HSE06": 0.28}, {"nucleus": "¹⁹F", "count": 1, "role": "the defect's own", "place_Å": "-0.60 -0.94 0.49", "from_the_nearest_atom_with_the_most_spin_Å": 2.43, "neighbours": "2 Zr at 2.09 to 2.21 Å", "spin_on_each_atom": {"HSE06": 0.046, "DD-PBE0": 0.046, "r²SCAN": 0.043, "PBEsol": 0.041}, "spin_in_its_sphere_in_HSE06": {"s": 0.004, "p": 0.013}, "isotropic_a_MHz": {"HSE06": 453, "DD-PBE0": 446, "r²SCAN": 443, "PBEsol": 386}, "core's_part_of_a_in_HSE06_MHz": -13.2, "axial_b_MHz": {"HSE06": 32.8, "DD-PBE0": 32.7, "r²SCAN": 33.2, "PBEsol": 28.4}, "principal_values_in_HSE06_MHz": [519, 422, 419], "axis_of_b_in_HSE06": "0.55 0.78 -0.28"}, {"nucleus": "¹⁷O", "count": 1, "place_Å": "1.40 2.21 1.22", "from_the_nearest_atom_with_the_most_spin_Å": 2.27, "neighbours": "3 Zr at 2.10 to 2.20 Å and 1 Ga at 2.27 Å", "spin_on_each_atom": {"HSE06": 0.061, "DD-PBE0": 0.061, "r²SCAN": 0.059, "PBEsol": 0.057}, "spin_in_its_sphere_in_HSE06": {"s": 0.009, "p": 0.029}, "isotropic_a_MHz": {"HSE06": -85.9, "DD-PBE0": -84.2, "r²SCAN": -82.8, "PBEsol": -70.7}, "core's_part_of_a_in_HSE06_MHz": 3.59, "axial_b_MHz": {"HSE06": -6.15, "DD-PBE0": -6.19, "r²SCAN": -6.08, "PBEsol": -5.63}, "principal_values_in_HSE06_MHz": [-98.2, -80.0, -79.6], "axis_of_b_in_HSE06": "0.30 0.68 0.67", "quadrupole_coupling_eQVzz/h_MHz": {"HSE06": 0.61, "DD-PBE0": 0.63, "r²SCAN": 0.67, "PBEsol": 0.82}, "η_in_HSE06": 0.97}, {"nucleus": "¹⁷O", "count": 1, "place_Å": "-1.11 1.81 -0.61", "from_the_nearest_atom_with_the_most_spin_Å": 1.92, "neighbours": "1 Ga at 1.92 Å and 2 Zr at 2.01 to 2.11 Å", "spin_on_each_atom": {"HSE06": 0.049, "DD-PBE0": 0.05, "r²SCAN": 0.048, "PBEsol": 0.051}, "spin_in_its_sphere_in_HSE06": {"s": 0.007, "p": 0.032}, "isotropic_a_MHz": {"HSE06": -64.1, "DD-PBE0": -63.7, "r²SCAN": -59.9, "PBEsol": -57.1}, "core's_part_of_a_in_HSE06_MHz": 4.55, "axial_b_MHz": {"HSE06": -6.89, "DD-PBE0": -7.01, "r²SCAN": -6.75, "PBEsol": -6.77}, "principal_values_in_HSE06_MHz": [-77.9, -57.4, -57.0], "axis_of_b_in_HSE06": "0.85 -0.41 0.32", "quadrupole_coupling_eQVzz/h_MHz": {"HSE06": -1.9, "DD-PBE0": -1.9, "r²SCAN": -1.84, "PBEsol": -1.96}, "η_in_HSE06": 0.28}, {"nucleus": "¹⁷O", "count": 1, "place_Å": "1.79 2.24 -1.51", "from_the_nearest_atom_with_the_most_spin_Å": 2.04, "neighbours": "1 Ga at 2.04 Å and 3 Zr at 2.13 to 2.25 Å", "spin_on_each_atom": {"HSE06": 0.036, "DD-PBE0": 0.036, "r²SCAN": 0.034, "PBEsol": 0.035}, "spin_in_its_sphere_in_HSE06": {"s": 0.006, "p": 0.017}, "isotropic_a_MHz": {"HSE06": -52.1, "DD-PBE0": -51.8, "r²SCAN": -47.2, "PBEsol": -45.7}, "core's_part_of_a_in_HSE06_MHz": 2.06, "axial_b_MHz": {"HSE06": -3.87, "DD-PBE0": -3.91, "r²SCAN": -3.62, "PBEsol": -3.43}, "principal_values_in_HSE06_MHz": [-59.9, -48.4, -48.1], "axis_of_b_in_HSE06": "0.37 0.75 -0.54", "quadrupole_coupling_eQVzz/h_MHz": {"HSE06": -2.08, "DD-PBE0": -2.11, "r²SCAN": -2.18, "PBEsol": -2.25}, "η_in_HSE06": 0.24}, {"nucleus": "¹⁷O", "count": 1, "place_Å": "-0.11 -0.02 -2.18", "from_the_nearest_atom_with_the_most_spin_Å": 2.07, "neighbours": "2 Zr at 2.03 to 2.06 Å and 1 Ga at 2.07 Å", "spin_on_each_atom": {"HSE06": 0.042, "DD-PBE0": 0.043, "r²SCAN": 0.041, "PBEsol": 0.043}, "spin_in_its_sphere_in_HSE06": {"s": 0.004, "p": 0.026}, "isotropic_a_MHz": {"HSE06": -38.2, "DD-PBE0": -37.6, "r²SCAN": -36.1, "PBEsol": -30.9}, "core's_part_of_a_in_HSE06_MHz": 3.89, "axial_b_MHz": {"HSE06": -5.67, "DD-PBE0": -5.75, "r²SCAN": -5.55, "PBEsol": -5.45}, "principal_values_in_HSE06_MHz": [-49.5, -32.7, -32.4], "axis_of_b_in_HSE06": "0.38 0.12 0.92", "quadrupole_coupling_eQVzz/h_MHz": {"HSE06": -1.17, "DD-PBE0": -1.18, "r²SCAN": -1.17, "PBEsol": -1.35}, "η_in_HSE06": 0.68}, {"nucleus": "¹⁷O", "count": 1, "place_Å": "2.38 -0.56 -1.36", "from_the_nearest_atom_with_the_most_spin_Å": 2.48, "neighbours": "3 Zr at 2.08 to 2.18 Å", "spin_on_each_atom": {"HSE06": 0.04, "DD-PBE0": 0.04, "r²SCAN": 0.037, "PBEsol": 0.036}, "spin_in_its_sphere_in_HSE06": {"s": 0.004, "p": 0.013}, "isotropic_a_MHz": {"HSE06": -38.8, "DD-PBE0": -37.7, "r²SCAN": -38.2, "PBEsol": -29.9}, "core's_part_of_a_in_HSE06_MHz": 1.64, "axial_b_MHz": {"HSE06": -3.15, "DD-PBE0": -3.12, "r²SCAN": -2.98, "PBEsol": -2.54}, "principal_values_in_HSE06_MHz": [-45.1, -35.7, -35.6], "axis_of_b_in_HSE06": "-0.56 0.51 0.65", "quadrupole_coupling_eQVzz/h_MHz": {"HSE06": 0.25, "DD-PBE0": 0.24, "r²SCAN": 0.28, "PBEsol": 0.34}, "η_in_HSE06": 0.46}, {"nucleus": "⁹¹Zr", "count": 1, "place_Å": "1.10 -1.49 -2.87", "from_the_nearest_atom_with_the_most_spin_Å": 3.44, "neighbours": "7 O at 2.03 to 2.30 Å", "spin_on_each_atom": {"HSE06": 0.017, "DD-PBE0": 0.018, "r²SCAN": 0.02, "PBEsol": 0.024}, "spin_in_its_sphere_in_HSE06": {"s": 0.001, "d": 0.013}, "isotropic_a_MHz": {"HSE06": 4.79, "DD-PBE0": 5.16, "r²SCAN": 5.1, "PBEsol": 5.71}, "axial_b_MHz": {"HSE06": 0.48, "DD-PBE0": 0.51, "r²SCAN": 0.52, "PBEsol": 0.72}, "principal_values_in_HSE06_MHz": [5.75, 4.68, 3.93], "axis_of_b_in_HSE06": "0.32 0.74 -0.59", "quadrupole_coupling_eQVzz/h_MHz": {"HSE06": -29.5, "DD-PBE0": -29.5, "r²SCAN": -29.3, "PBEsol": -29.3}, "η_in_HSE06": 0.46}], "agreement_between_methods": {"about": "Each is against HSE06. The overlap is 1 − Σ|s − s′|/Σ(|s| + |s′|) over all atoms, and is 1 where their spins are the same. The counts and the mean are over the shells above that have a principal value of 5 MHz or more in HSE06, and the mean is of the changes' sizes, in the principal value whose axis lies nearest to that of HSE06's largest. DD-PBE0 has nearly HSE06's share of exact exchange in this host, so their agreement is little test.", "DD-PBE0": {"overlap_of_the_atoms'_spins": 0.99, "shells_with_the_same_sign_of_a": "8 of 8", "same_strongest_shell": true, "mean_change_in_the_largest_principal_value_percent": 2}, "r²SCAN": {"overlap_of_the_atoms'_spins": 0.96, "shells_with_the_same_sign_of_a": "8 of 8", "same_strongest_shell": true, "mean_change_in_the_largest_principal_value_percent": 5}, "PBEsol": {"overlap_of_the_atoms'_spins": 0.9, "shells_with_the_same_sign_of_a": "8 of 8", "same_strongest_shell": true, "mean_change_in_the_largest_principal_value_percent": 16}}, "host_crystal": {"space_group": "P2_1/c", "primitive_cell_Å": ["5.1534 0.0000 -0.0098", "0.0000 5.2249 0.0000", "-0.8617 0.0000 5.2606"], "supercell_matrix": [[-1, -2, -1], [1, -2, 1], [-2, 1, 1]], "nearest_image_Å": 12.5}, "run_times": ["a rough start in PBEsol or PBEsol+U, an HSE06 relaxation, and the couplings in HSE06 and then in the three other methods, in VASP (144 atoms): 10,350 s on 16 vCPUs (Intel Xeon)."]}